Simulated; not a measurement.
{"formula": "Cs2TeBr6", "space_group": "Fm-3m", "property": "lattice thermal conductivity", "of": {"temperature_K": 300}, "method": {"name": "the phonons' Boltzmann equation with three-phonon, four-phonon and isotope scattering, and wave-like tunnelling between branches, on forces from r²SCAN+rVV10", "program": "The DFT code, phono3py 4.13 and FourPhonon 1.3, with our own scripts for the force constants", "known_error": "In our test of r²SCAN near 300 K on 7 crystals with such strongly damped phonons, it was typically a factor of 1.4 from the measured value, and mostly too low."}, "notes": ["The conductivity is a mean over directions, for the perfect lattice as it is at 0 K, whether or not that survives to this temperature.", "The force constants were fitted to the forces in 56 randomly displaced supercells, with Born charges found by perturbation theory with r²SCAN.", "The strongest bonds set the cubic forces' share, which says little of a loosely held atom.", "The carriers' medians are weighted by the heat that each mode carries, and that of the free path needn't be the product of the other two. These medians follow whichever modes still carry the heat, so more scattering can raise them.", "Branches are counted from the lowest at each wavevector.", "The phonons' mesh has 1,331 wavevectors, and a listed mode's share of the heat is that of all its equivalent wavevectors together. The modes nearest Γ also stand for the longer waves that the mesh misses, so their shares, and those of the lowest frequencies, depend on the mesh. The four-phonon rates are sampled at random, so the lifetime and share of a mode that is scattered mostly that way can be far off.", "Tunnelling between branches is in the conductivity, and is left out of the shares of the heat and of the medians.", "Wavevectors q are in the reciprocal axes of the conventional cell.", "The values leave out spin–orbit coupling.", "The remaining notes are on the crystal's structure and ground state.", "The gap of a halide in r²SCAN+rVV10 is typically 25 to 35% too narrow, by our tests."], "caution": "Some of these results are doubtful; see the notes after them.", "structure": {"cell": {"a": 10.866}, "sites": [["Cs", "8c", 0.25, 0.25, 0.25], ["Te", "4a", 0, 0, 0], ["Br", "24e", 0.2499, 0, 0]], "relaxed_in": "r²SCAN+rVV10", "starting_structure": "a measured one from the Crystallography Open Database"}, "values": {"conductivity_W_per_m_K": 0.42, "isotopically_pure_conductivity_W_per_m_K": 0.43, "conductivity_in_100_nm_grains_W_per_m_K": 0.39, "frequency_below_which_heat_is_carried_in_100_nm_grains_cm-1": {"50%": 32, "90%": 202}, "percent_of_heat_by_the_lowest_three_branches_in_100_nm_grains": 54, "lattice_thermal_diffusivity_mm2_per_s": 0.37, "isochoric_heat_capacity_MJ_per_m3_K": 1.14, "heat_carriers": {"median_free_path_nm": 3.5, "median_speed_km_per_s": 1.3, "median_lifetime_ps": 3.0, "percent_of_heat_capacity_that_carries_half_the_heat": 3.5}, "frequency_below_which_heat_is_carried_cm-1": {"50%": 30, "90%": 200}, "percent_of_heat_by_frequency_cm-1": {"0 to 25": 40, "25 to 50": 26, "50 to 75": 5, "75 to 100": 2, "100 to 125": 0, "125 to 150": 0, "150 to 175": 3, "175 to 200": 14, "200 to 225": 10}, "percent_of_heat_by_branch": {"1": 20, "2": 18, "3": 19, "4": 3, "5": 2, "6": 3, "7 to 27": 36}, "modes_that_carry_the_most_heat": [{"branch": 3, "at": "q = (1/11, 1/11, 1/11)", "equivalent_wavevectors": 8, "frequency_cm-1": 12, "speed_km_per_s": 2.5, "lifetime_ps": 15, "percent_of_heat": 3.9}, {"branch": 3, "at": "q = (3/11, 1/11, 1/11)", "equivalent_wavevectors": 24, "frequency_cm-1": 22, "speed_km_per_s": 2.3, "lifetime_ps": 7.6, "percent_of_heat": 3.6}, {"branch": 3, "at": "q = (2/11, 0, 0)", "equivalent_wavevectors": 6, "frequency_cm-1": 13, "speed_km_per_s": 2.2, "lifetime_ps": 19, "percent_of_heat": 2.9}, {"branch": 2, "at": "q = (1/11, 1/11, 1/11)", "equivalent_wavevectors": 8, "frequency_cm-1": 6, "speed_km_per_s": 1.2, "lifetime_ps": 31, "percent_of_heat": 2.0}, {"branch": 1, "at": "q = (1/11, 1/11, 1/11)", "equivalent_wavevectors": 8, "frequency_cm-1": 6, "speed_km_per_s": 1.2, "lifetime_ps": 31, "percent_of_heat": 2.0}, {"branch": 3, "at": "q = (2/11, 2/11, 0)", "equivalent_wavevectors": 12, "frequency_cm-1": 19, "speed_km_per_s": 2.3, "lifetime_ps": 6.4, "percent_of_heat": 1.7}, {"branch": 1, "at": "q = (3/11, 1/11, 1/11)", "equivalent_wavevectors": 24, "frequency_cm-1": 12, "speed_km_per_s": 1.4, "lifetime_ps": 8.3, "percent_of_heat": 1.6}, {"branch": 2, "at": "q = (5/11, 3/11, 1/11)", "equivalent_wavevectors": 48, "frequency_cm-1": 24, "speed_km_per_s": 1.4, "lifetime_ps": 4.2, "percent_of_heat": 1.3}], "heat_capacity_weighted_anharmonic_linewidth_percent_of_frequency": 6.8, "cubic_forces_at_classical_thermal_displacements_percent_of_harmonic": 24, "four_phonon_percent_of_heat_carrying_phonons_scattering": 22, "tunnelling_percent_of_conductivity": 21}, "ground_state": {"method": "r²SCAN+rVV10", "program": "dft", "energy_above_hull_meV_per_atom": 0, "magnetic_order": "none"}, "notes_on_the_results": {"notes": ["The conductivity would be 27% higher without four-phonon scattering, and unchanged in the relaxation-time approximation.", "Our own correction for the longest sound waves, which phono3py's mesh samples poorly, gives 5% of the conductivity.", "The grains' walls are taken to scatter every phonon. The conductivity in grains includes 0.09 W/(m K) of tunnelling, which was calculated again with the walls' scattering added to the modes' widths.", "Tunnelling isn't calculated again for the mean values without four-phonon scattering and with one isotope of each element, but is held at 0.09 W/(m K).", "By the fitted force constants, the lowest optical mode at Γ is 33 cm⁻¹, with 100% of its kinetic energy on Br; and the lowest mode of the waves that double the cell, at L, is 25 cm⁻¹, moving the atoms mostly across the wavevector, with 55% of its kinetic energy on Br, 27% on Cs and 18% on Te. Under 40 cm⁻¹ the fit can be off by tens of cm⁻¹, and can hide a weak instability. A mode can be low because its atoms are heavy, so these shares needn't show which atom is held most loosely.", "At 300 K its phonons are strongly damped. Heat then also shifts their frequencies, which is left out, and can change the value by a third or more.", "A separate calculation of its harmonic spectrum, by frozen waves, found no imaginary mode at its own wavevectors."]}, "run_times": {"this_property": ["Drawing of randomly displaced supercells: 1 s on 4 vCPUs (Intel Xeon).", "r²SCAN+rVV10 single point, 40 runs: from 12 s (27 atoms, 4 k-points) to 22 s (45 atoms, 2 k-points) on 4 vCPUs (AMD EPYC), summing to 11 min.", "r²SCAN+rVV10 single point, 20 runs: from 6 s (36 atoms, 4 k-points) to 13 s (45 atoms, 2×2×2 k-mesh) on 16 vCPUs (AMD EPYC), summing to 3.0 min.", "r²SCAN DFPT permittivity and Born charges with their ground state (9 atoms, 4×4×4 k-mesh, further k-points of its own for the field's response): 11 s on 16 vCPUs (AMD EPYC).", "phono3py and FourPhonon, phonon Boltzmann transport with three-phonon scattering and randomly sampled four-phonon processes, after a fit of force constants to given forces (9 atoms, 1,331 three-phonon q-points): 88 s on 16 vCPUs (AMD EPYC).", "Together these used 2.0 vCPU-hours."]}}